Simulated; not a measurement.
{"formula": "Zr2Fe3Sn", "space_group": "P6_3/mmc", "property": "optical response and colour of a metal", "method": {"name": "r²SCAN", "program": "dft", "known_error": "In our tests on 21 metals, its reflectance near 633 nm missed the measured one by 4 percentage points in the median, but by 19 to 28 in copper, TiN and AuAl₂, and in an earlier test by 38 in VN."}, "notes": ["The spectrum is that of independent particles, without local fields or spin–orbit coupling. The free electrons' damping isn't calculated, but taken as 0.1 eV. The transitions between bands are smeared by 0.1 eV, and their lifetimes, which would smooth peaks and dips, are left out.", "A reflectance is a flat surface's at normal incidence, and the colour is that of its mirror reflection in daylight. They and ε are means over polarisations. The film is free-standing and has that mean ε, and the sunlight is AM1.5G. The sphere is far smaller than the wavelength, and a value for a range is a mean over photon energy.", "These are the figures of the magnetic order that is given, and can change much with that order. The plasma energy and colour can be far off if the moments are false.", "The lowest plasmon is taken as the first energy at which ε₁ rises through zero with an ε₂ under 2, or under 5 if that zero is sharp. The strongest peak of energy loss can lie far higher. Over 8 eV ε₁ often grazes zero, so the plasmon can be many eV wide, and another zero could have counted. Its energy hasn't been tested against measurement.", "The remaining notes are on the crystal's structure and ground state.", "r²SCAN puts the magnetic metals Cr, Fe and Co too low in energy beside many of their compounds, so one that has been made can seem unstable, most of all where that element is among its competing phases.", "r²SCAN can give a metal moments that are too large, or that the real one lacks, and can choose the wrong order."], "values": {"unscreened_plasma_energy_of_free_electrons_eV": 2.7, "least_unscreened_plasma_energy_over_polarisations_eV": 2.55, "polarisation_of_plasmon_and_onset": "along c", "lowest_plasmon_eV": 16.8, "interband_onset_eV": null, "reflectance_percent": {"450 nm": 51, "550 nm": 53, "633 nm": 58, "650 nm": 59}, "permittivity_at_633_nm": {"ε1": -3.5, "ε2": 22}, "interband_ε2": {"0.5 eV": 47, "0.75 eV": 46, "1 eV": 40, "1.25 eV": 39, "1.5 eV": 34, "2 eV": 21, "3 eV": 14, "5 eV": 9.2}, "plasmonic_quality_−ε1/ε2_at_633_nm": 0.16, "colour_CIELAB": {"L*": 78, "a*": 2, "b*": 3, "C*": 4}, "sunlight_absorbed_by_an_opaque_piece_percent": 42, "daylight_through_a_10_nm_film_percent": 23, "width_of_hyperbolic_range_eV": 0.0, "absorption_of_a_small_sphere_in_water_um2_per_um3": {"400 to 700 nm": 15, "700 to 1350 nm": 3.9}, "mean_interband_ε2_from_800_to_2500_nm": 41}, "structure": {"cell": {"a": 5.156, "c": 8.599}, "sites": [["Zr", "4f", "1/3", "2/3", 0.0674], ["Fe", "6h", 0.8233, 0.6466, 0.25], ["Sn", "2a", 0, 0, 0]], "relaxed_in": "r²SCAN", "starting_structure": "a guess, made by putting other elements into another crystal's structure, and relaxing or resizing it with learned potentials"}, "ground_state": {"method": "r²SCAN", "program": "dft", "energy_above_hull_meV_per_atom": 75, "magnetic_order": "ferrimagnetic"}, "notes_on_the_results": {"notes": ["The free electrons' plasma energy is 2.70 eV (2.6 across c and 3.0 along c). The plasmon is given for light polarised along c, where the crystal conducts best. That polarisation's ε₁ first rises through zero at 0.36 eV, but with an ε₂ of 53 that is too damped to count as a plasmon. The lowest zero that is sharp, or has little loss, is the plasmon at 16.80 eV.", "For light polarised along c, the ε₂ of the transitions between bands is already over 1 at 0.3 eV, the lowest energy that is looked at, so no onset is given. A clear window, in which it stays under 1 just above the plasmon, is looked for only where the plasmon lies under 5 eV.", "At 633 nm, depending on the polarisation, it reflects 60% across c and 54% along c, a contrast of 6 points.", "The absorption of a small sphere of it in water has no strong, clear peak between 0.5 and 5 eV, but rises to 57 μm² per μm³ by 5 eV. The sphere's plasmon needs ε₁ near −3.5 and a small ε₂.", "From 7.41 eV to 8 eV, the highest that is looked at, ε₁ is negative for one polarisation and positive for another, and that is the widest of several such stretches. But to count as hyperbolic it has to be larger in size than ε₂ in both, and no such range is 0.05 eV wide. Within that stretch it comes nearest at 7.97 eV, where ε is −0.46 + 4.6i across c and 0.54 + 5.4i along c."]}, "run_times": {"this_property": ["r²SCAN single point with independent-particle optics (12 atoms, 600 k-points, 204 bands, k·p interpolation between the k-points, spin-polarised): 2.3 min on 16 vCPUs (AMD EPYC)."]}}